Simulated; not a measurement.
{"formula": "AgZn3", "space_group": "Pmm2", "property": "electric field gradients and quadrupole couplings", "method": {"name": "r²SCAN", "program": "dft", "known_error": "In our tests on 74 crystals, 83 quadrupole couplings of various elements lay typically 10% from the measured ones, and within 25% four times in five, though small ones can be far off."}, "notes": ["The gradients are for atoms at rest. Vzz is the tensor's principal value of largest size. A coupling is the size of eQVzz/h, for the isotope's tabulated quadrupole moment Q (Stone, IAEA, INDC(NDS)-0833, 2021). A site's number counts its element's sites in the structure's order."], "caution": "Some of these results are doubtful; see the notes after them.", "values": {"sites": {"Ag": {"Vzz_1e21_V_per_m2": -1.63, "asymmetry": 0.39}, "Zn1": {"Vzz_1e21_V_per_m2": -1.38, "asymmetry": 0.63, "Vzz_axis": "along b", "isotope": "67Zn", "quadrupole_coupling_size_MHz": 4.07, "highest_NQR_line_MHz": 1.15}, "Zn2": {"Vzz_1e21_V_per_m2": 1.12, "asymmetry": 0.64, "Vzz_axis": "along a (towards a neighbouring Zn)", "isotope": "67Zn", "quadrupole_coupling_size_MHz": 3.3, "highest_NQR_line_MHz": 0.927}, "Zn3": {"Vzz_1e21_V_per_m2": -1.66, "asymmetry": 0.17, "Vzz_axis": "along b", "isotope": "67Zn", "quadrupole_coupling_size_MHz": 4.91, "highest_NQR_line_MHz": 1.47}}}, "structure": {"cell": {"a": 2.83, "b": 4.357, "c": 4.818}, "sites": [["Ag", "1a", 0, 0, 0], ["Zn", "1b", 0, 0.5, 0.3383], ["Zn", "1c", 0.5, 0, 0.4975], ["Zn", "1d", 0.5, 0.5, 0.8252]], "relaxed_in": "r²SCAN", "starting_structure": "a calculated one from the Alexandria database"}, "ground_state": {"method": "r²SCAN", "program": "dft", "energy_above_hull_meV_per_atom": 8, "magnetic_order": "none"}, "notes_on_the_results": {"notes": ["At Zn2, a coarser mesh of k-points changes the gradient by 6%.", "At Ag, a coarser mesh of k-points may change the gradient by up to a quarter, or by 0.04 × 10²¹ V/m² where it is small."]}, "run_times": {"this_property": ["r²SCAN single point with electric field gradients, 2 runs (4 atoms): 25 s (6,240 k-points) and 55 s (16,762 k-points) on 16 vCPUs (Intel Xeon)."]}}